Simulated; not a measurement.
{"series": "infrared bands: dissociative adsorption, as the reaction changes (crystal: Ge; face: (110); cover of the other sites: H; at two bonded surface atoms (bare Ge and bare Ge))", "what_changes": "the reaction", "about": "These values are gathered from the members' own records, and the series may have further members that aren't given here. A pair of members is compared in the methods that have both. The methods disagree on it if two put it in opposite orders, each by more than any stated margin, and it's otherwise too close to tell if one is within that margin. Signs are counted likewise. A percentage is null where the mean size is within the margin. Agreement between methods doesn't show that they're right.", "quantities": [{"quantity": "the harmonic wavenumber of the mean M–H stretch of MH₂, after the step, in cm⁻¹", "methods_and_checks": ["Plane-wave PAW DFT on slabs in VASP 6.6.1, with each method's force constants at its own minimum, for the atoms around the named group alone. In the quantity's name, M stands for an added group's central atom, A for one of the face's own atoms other than C, N, O or a chalcogen, and Hal for a halogen. A mean is over r²SCAN+rVV10's modes of that motion, by our code's assignment, whatever their phase or intensity, so neither it nor a highest mode need be where a member's band peaks. The other methods' modes are matched to those. Anharmonicity, which these values lack, lowers a stretch of H by about 4%, or more if it's hydrogen-bonded. Against 31 measured bands of groups on semiconductors, r²SCAN+rVV10's wavenumbers (with anharmonicity for stretches of H, and otherwise harmonic) are a median 0.6% off, or 12 cm⁻¹, with 12 too high. 30 are within 6%, and the worst is 7% off. Of 23 differences of 20 cm⁻¹ or more between like bands, 23 have the right sign, and their median error is 30%. That passed our marks, which were a median of 2.5%, nine in ten within 6%, four signs in five, and differences to 50%."], "members": [{"member": "AsH₃(g) → AsH₂* + H*", "note": "Here it's the mean As–H stretch of AsH₂ on Ge.", "r²SCAN+rVV10": 2176.0, "rev-vdW-DF2": 2091.0, "PBEsol": 2095.0}, {"member": "BH₃(g) → BH₂* + H*", "note": "Here it's the mean B–H stretch of BH₂ on Ge.", "r²SCAN+rVV10": 2625.0, "rev-vdW-DF2": 2569.0}, {"member": "B₂H₆(g) → BH₃* + BH₃(g)", "note": "Here it's the mean B–H stretch of BH₂ on two Ge.", "r²SCAN+rVV10": 2596.0, "rev-vdW-DF2": 2537.0, "PBEsol": 2528.0}, {"member": "PH₃(g) → PH₂* + H*", "note": "Here it's the mean P–H stretch of PH₂ on Ge.", "r²SCAN+rVV10": 2381.0, "rev-vdW-DF2": 2295.0, "PBEsol": 2266.0}, {"member": "SiH₃CH₃(g) → SiH₂CH₃* + H*", "note": "Here it's the mean Si–H stretch of SiH₂ on C and Ge.", "r²SCAN+rVV10": 2203.0, "rev-vdW-DF2": 2136.0, "PBEsol": 2127.0}, {"member": "Si₂H₆(g) → Si₂H₅* + H*", "note": "Here it's the mean Si–H stretch of SiH₂ on Ge and Si.", "r²SCAN+rVV10": 2173.0, "rev-vdW-DF2": 2100.0, "PBEsol": 2102.0}], "agreement": {"margin": 10.0, "all methods": {"on_each_member's_sign": {"agree": 6, "disagree": 0}, "on_each_pair's_order": {"agree": 14, "disagree": 0, "too_close_to_tell": 1}}, "rev-vdW-DF2 against r²SCAN+rVV10": {"on_each_member's_sign": {"agree": 6, "disagree": 0}, "on_each_pair's_order": {"agree": 14, "disagree": 0, "too_close_to_tell": 1}, "mean_difference": -71.0, "mean_absolute_difference_as_percent_of_the_mean_size": 3.0, "mean_absolute_difference_in_changes_between_members_as_percent_of_their_mean_size": 6.3}, "PBEsol against r²SCAN+rVV10": {"on_each_member's_sign": {"agree": 5, "disagree": 0}, "on_each_pair's_order": {"agree": 9, "disagree": 0, "too_close_to_tell": 1}, "mean_difference": -82.2, "mean_absolute_difference_as_percent_of_the_mean_size": 3.6, "mean_absolute_difference_in_changes_between_members_as_percent_of_their_mean_size": 9.9}}}, {"quantity": "the harmonic wavenumber of the mean scissor of MH₂, after the step, in cm⁻¹", "methods_and_checks": ["Plane-wave PAW DFT on slabs in VASP 6.6.1, with each method's force constants at its own minimum, for the atoms around the named group alone. In the quantity's name, M stands for an added group's central atom, A for one of the face's own atoms other than C, N, O or a chalcogen, and Hal for a halogen. A mean is over r²SCAN+rVV10's modes of that motion, by our code's assignment, whatever their phase or intensity, so neither it nor a highest mode need be where a member's band peaks. The other methods' modes are matched to those. Anharmonicity, which these values lack, lowers a stretch of H by about 4%, or more if it's hydrogen-bonded. Against 31 measured bands of groups on semiconductors, r²SCAN+rVV10's wavenumbers (with anharmonicity for stretches of H, and otherwise harmonic) are a median 0.6% off, or 12 cm⁻¹, with 12 too high. 30 are within 6%, and the worst is 7% off. Of 23 differences of 20 cm⁻¹ or more between like bands, 23 have the right sign, and their median error is 30%. That passed our marks, which were a median of 2.5%, nine in ten within 6%, four signs in five, and differences to 50%."], "members": [{"member": "AsH₃(g) → AsH₂* + H*", "note": "Here it's the mean scissor of AsH₂ on Ge.", "r²SCAN+rVV10": 975.0, "rev-vdW-DF2": 941.0, "PBEsol": 916.0}, {"member": "BH₃(g) → BH₂* + H*", "note": "Here it's the mean scissor of BH₂ on Ge.", "r²SCAN+rVV10": 1117.0, "rev-vdW-DF2": 1076.0}, {"member": "B₂H₆(g) → BH₃* + BH₃(g)", "note": "Here it's the mean scissor of BH₂ on two Ge.", "r²SCAN+rVV10": 1060.0, "rev-vdW-DF2": 1027.0, "PBEsol": 1005.0}, {"member": "PH₃(g) → PH₂* + H*", "note": "Here it's the mean scissor of PH₂ on Ge.", "r²SCAN+rVV10": 1075.0, "rev-vdW-DF2": 1044.0, "PBEsol": 1022.0}, {"member": "SiH₃CH₃(g) → SiH₂CH₃* + H*", "note": "Here it's the mean scissor of SiH₂ on C and Ge.", "r²SCAN+rVV10": 935.0, "rev-vdW-DF2": 900.0, "PBEsol": 876.0}, {"member": "Si₂H₆(g) → Si₂H₅* + H*", "note": "Here it's the mean scissor of SiH₂ on Ge and Si.", "r²SCAN+rVV10": 907.0, "rev-vdW-DF2": 877.0, "PBEsol": 855.0}], "agreement": {"margin": 10.0, "all methods": {"on_each_member's_sign": {"agree": 6, "disagree": 0}, "on_each_pair's_order": {"agree": 15, "disagree": 0}}, "rev-vdW-DF2 against r²SCAN+rVV10": {"on_each_member's_sign": {"agree": 6, "disagree": 0}, "on_each_pair's_order": {"agree": 15, "disagree": 0}, "mean_difference": -34.0, "mean_absolute_difference_as_percent_of_the_mean_size": 3.4, "mean_absolute_difference_in_changes_between_members_as_percent_of_their_mean_size": 4.4}, "PBEsol against r²SCAN+rVV10": {"on_each_member's_sign": {"agree": 5, "disagree": 0}, "on_each_pair's_order": {"agree": 10, "disagree": 0}, "mean_difference": -55.6, "mean_absolute_difference_as_percent_of_the_mean_size": 5.6, "mean_absolute_difference_in_changes_between_members_as_percent_of_their_mean_size": 4.3}}}, {"quantity": "the harmonic wavenumber of the mean M–H stretch of MH₃, after the step, in cm⁻¹", "methods_and_checks": ["Plane-wave PAW DFT on slabs in VASP 6.6.1, with each method's force constants at its own minimum, for the atoms around the named group alone. In the quantity's name, M stands for an added group's central atom, A for one of the face's own atoms other than C, N, O or a chalcogen, and Hal for a halogen. A mean is over r²SCAN+rVV10's modes of that motion, by our code's assignment, whatever their phase or intensity, so neither it nor a highest mode need be where a member's band peaks. The other methods' modes are matched to those. Anharmonicity, which these values lack, lowers a stretch of H by about 4%, or more if it's hydrogen-bonded. Against 31 measured bands of groups on semiconductors, r²SCAN+rVV10's wavenumbers (with anharmonicity for stretches of H, and otherwise harmonic) are a median 0.6% off, or 12 cm⁻¹, with 12 too high. 30 are within 6%, and the worst is 7% off. Of 23 differences of 20 cm⁻¹ or more between like bands, 23 have the right sign, and their median error is 30%. That passed our marks, which were a median of 2.5%, nine in ten within 6%, four signs in five, and differences to 50%."], "members": [{"member": "GeH₄(g) → GeH₃* + H*", "note": "Here it's the mean Ge–H stretch of GeH₃ on Ge.", "r²SCAN+rVV10": 2134.0, "rev-vdW-DF2": 2056.0, "PBEsol": 2069.0}, {"member": "SiH₄(g) → SiH₃* + H*", "note": "Here it's the mean Si–H stretch of SiH₃ on Ge.", "r²SCAN+rVV10": 2213.0, "rev-vdW-DF2": 2145.0, "PBEsol": 2138.0}, {"member": "Si₂H₆(g) → Si₂H₅* + H*", "note": "Here it's the mean Si–H stretch of SiH₃ on Si.", "r²SCAN+rVV10": 2213.0, "rev-vdW-DF2": 2144.0, "PBEsol": 2141.0}], "agreement": {"margin": 10.0, "all methods": {"on_each_member's_sign": {"agree": 3, "disagree": 0}, "on_each_pair's_order": {"agree": 2, "disagree": 0, "too_close_to_tell": 1}}, "rev-vdW-DF2 against r²SCAN+rVV10": {"on_each_member's_sign": {"agree": 3, "disagree": 0}, "on_each_pair's_order": {"agree": 2, "disagree": 0, "too_close_to_tell": 1}, "mean_difference": -71.7, "mean_absolute_difference_as_percent_of_the_mean_size": 3.3, "mean_absolute_difference_in_changes_between_members_as_percent_of_their_mean_size": 12.7}, "PBEsol against r²SCAN+rVV10": {"on_each_member's_sign": {"agree": 3, "disagree": 0}, "on_each_pair's_order": {"agree": 2, "disagree": 0, "too_close_to_tell": 1}, "mean_difference": -70.7, "mean_absolute_difference_as_percent_of_the_mean_size": 3.2, "mean_absolute_difference_in_changes_between_members_as_percent_of_their_mean_size": 12.7}}}, {"quantity": "the harmonic wavenumber of the mean umbrella of MH₃, after the step, in cm⁻¹", "methods_and_checks": ["Plane-wave PAW DFT on slabs in VASP 6.6.1, with each method's force constants at its own minimum, for the atoms around the named group alone. In the quantity's name, M stands for an added group's central atom, A for one of the face's own atoms other than C, N, O or a chalcogen, and Hal for a halogen. A mean is over r²SCAN+rVV10's modes of that motion, by our code's assignment, whatever their phase or intensity, so neither it nor a highest mode need be where a member's band peaks. The other methods' modes are matched to those. Anharmonicity, which these values lack, lowers a stretch of H by about 4%, or more if it's hydrogen-bonded. Against 31 measured bands of groups on semiconductors, r²SCAN+rVV10's wavenumbers (with anharmonicity for stretches of H, and otherwise harmonic) are a median 0.6% off, or 12 cm⁻¹, with 12 too high. 30 are within 6%, and the worst is 7% off. Of 23 differences of 20 cm⁻¹ or more between like bands, 23 have the right sign, and their median error is 30%. That passed our marks, which were a median of 2.5%, nine in ten within 6%, four signs in five, and differences to 50%."], "members": [{"member": "GeH₄(g) → GeH₃* + H*", "note": "Here it's the mean umbrella of GeH₃ on Ge.", "r²SCAN+rVV10": 768.0, "rev-vdW-DF2": 739.0, "PBEsol": 726.0}, {"member": "SiH₄(g) → SiH₃* + H*", "note": "Here it's the mean umbrella of SiH₃ on Ge.", "r²SCAN+rVV10": 853.0, "rev-vdW-DF2": 823.0, "PBEsol": 796.0}, {"member": "Si₂H₆(g) → Si₂H₅* + H*", "note": "Here it's the mean umbrella of SiH₃ on Si.", "r²SCAN+rVV10": 863.0, "rev-vdW-DF2": 834.0, "PBEsol": 808.0}], "agreement": {"margin": 10.0, "all methods": {"on_each_member's_sign": {"agree": 3, "disagree": 0}, "on_each_pair's_order": {"agree": 2, "disagree": 0, "too_close_to_tell": 1}}, "rev-vdW-DF2 against r²SCAN+rVV10": {"on_each_member's_sign": {"agree": 3, "disagree": 0}, "on_each_pair's_order": {"agree": 2, "disagree": 0, "too_close_to_tell": 1}, "mean_difference": -29.3, "mean_absolute_difference_as_percent_of_the_mean_size": 3.5, "mean_absolute_difference_in_changes_between_members_as_percent_of_their_mean_size": 1.1}, "PBEsol against r²SCAN+rVV10": {"on_each_member's_sign": {"agree": 3, "disagree": 0}, "on_each_pair's_order": {"agree": 2, "disagree": 0, "too_close_to_tell": 1}, "mean_difference": -51.3, "mean_absolute_difference_as_percent_of_the_mean_size": 6.2, "mean_absolute_difference_in_changes_between_members_as_percent_of_their_mean_size": 15.8}}}, {"quantity": "the harmonic wavenumber of the highest heavy-atom stretch of MH₃, after the step, in cm⁻¹", "methods_and_checks": ["Plane-wave PAW DFT on slabs in VASP 6.6.1, with each method's force constants at its own minimum, for the atoms around the named group alone. In the quantity's name, M stands for an added group's central atom, A for one of the face's own atoms other than C, N, O or a chalcogen, and Hal for a halogen. A mean is over r²SCAN+rVV10's modes of that motion, by our code's assignment, whatever their phase or intensity, so neither it nor a highest mode need be where a member's band peaks. The other methods' modes are matched to those. Anharmonicity, which these values lack, lowers a stretch of H by about 4%, or more if it's hydrogen-bonded. Against 31 measured bands of groups on semiconductors, r²SCAN+rVV10's wavenumbers (with anharmonicity for stretches of H, and otherwise harmonic) are a median 0.6% off, or 12 cm⁻¹, with 12 too high. 30 are within 6%, and the worst is 7% off. Of 23 differences of 20 cm⁻¹ or more between like bands, 23 have the right sign, and their median error is 30%. That passed our marks, which were a median of 2.5%, nine in ten within 6%, four signs in five, and differences to 50%."], "members": [{"member": "SiH₄(g) → SiH₃* + H*", "note": "Here it's the highest heavy-atom stretch of SiH₃ on Ge.", "r²SCAN+rVV10": 341.0, "rev-vdW-DF2": 325.0, "PBEsol": 332.0}, {"member": "Si₂H₆(g) → Si₂H₅* + H*", "note": "Here it's the highest heavy-atom stretch of SiH₃ on Si.", "r²SCAN+rVV10": 451.0, "rev-vdW-DF2": 432.0, "PBEsol": 434.0}], "agreement": {"margin": 10.0, "all methods": {"on_each_member's_sign": {"agree": 2, "disagree": 0}, "on_each_pair's_order": {"agree": 1, "disagree": 0}}, "rev-vdW-DF2 against r²SCAN+rVV10": {"on_each_member's_sign": {"agree": 2, "disagree": 0}, "on_each_pair's_order": {"agree": 1, "disagree": 0}, "mean_difference": -17.5, "mean_absolute_difference_as_percent_of_the_mean_size": 4.4, "mean_absolute_difference_in_changes_between_members_as_percent_of_their_mean_size": 2.7}, "PBEsol against r²SCAN+rVV10": {"on_each_member's_sign": {"agree": 2, "disagree": 0}, "on_each_pair's_order": {"agree": 1, "disagree": 0}, "mean_difference": -13.0, "mean_absolute_difference_as_percent_of_the_mean_size": 3.3, "mean_absolute_difference_in_changes_between_members_as_percent_of_their_mean_size": 7.3}}}]}